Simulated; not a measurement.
{"formula": "Zr3Ni8Au", "space_group": "P3m1", "property": "electric field gradients and quadrupole couplings", "method": {"name": "r²SCAN", "program": "our DFT code", "known_error": "These runs use our DFT code's usual PAW data, as the ground state did."}, "notes": ["The gradients are for atoms at rest. Vzz is the tensor's principal value of largest size. A coupling is the size of eQVzz/h, for the isotope's tabulated quadrupole moment Q (Stone, IAEA, INDC(NDS)-0833, 2021). A site's number counts its element's sites in the structure's order.", "Spin–orbit coupling is left out, which can move the gradients at and beside Au. In our tests it moved some heavy elements' by next to nothing, and Bi's in Bi₂Se₃ by over half.", "The gradients are those of the magnetic state, whose order, uneven filling of the orbitals or slight distortion can give a site a gradient or an asymmetry that the structure's symmetry forbids. Where it makes a site's atoms differ, the largest is given. An NQR line leaves out the hyperfine field of that order, which would split it."], "caution": "The crystal's structure or ground state is in some doubt; see the notes after the results.", "values": {"sites": {"Zr1": {"Vzz_1e21_V_per_m2": 2.29, "asymmetry": 0.0, "isotope": "91Zr", "quadrupole_coupling_size_MHz": 9.73, "highest_NQR_line_MHz": 2.92}, "Zr2": {"Vzz_1e21_V_per_m2": -0.69, "asymmetry": 0.0, "isotope": "91Zr", "quadrupole_coupling_size_MHz": 2.92, "highest_NQR_line_MHz": 0.877}, "Zr3": {"Vzz_1e21_V_per_m2": -0.35, "asymmetry": 0.0, "isotope": "91Zr", "quadrupole_coupling_size_MHz": 1.51, "highest_NQR_line_MHz": 0.453}, "Ni1": {"Vzz_1e21_V_per_m2": -2.81, "asymmetry": 0.0, "isotope": "61Ni", "quadrupole_coupling_size_MHz": 11.0, "highest_NQR_line_MHz": 5.5}, "Ni2": {"Vzz_1e21_V_per_m2": -0.3, "asymmetry": 0.0, "isotope": "61Ni", "quadrupole_coupling_size_MHz": 1.17, "highest_NQR_line_MHz": 0.584}, "Ni3": {"Vzz_1e21_V_per_m2": -3.39, "asymmetry": 0.56, "isotope": "61Ni", "quadrupole_coupling_size_MHz": 13.3, "highest_NQR_line_MHz": 6.98}, "Ni4": {"Vzz_1e21_V_per_m2": -3.55, "asymmetry": 0.64, "isotope": "61Ni", "quadrupole_coupling_size_MHz": 13.9, "highest_NQR_line_MHz": 7.42}, "Au": {"Vzz_1e21_V_per_m2": -2.02, "asymmetry": 0.0, "Vzz_axis": "along c (towards a neighbouring Zr)", "isotope": "197Au", "quadrupole_coupling_size_MHz": 26.7, "highest_NQR_line_MHz": 13.3}}}, "structure": {"cell": {"a": 4.836, "c": 7.953}, "sites": [["Zr", "1a", 0, 0, 0], ["Zr", "1a", 0, 0, 0.3871], ["Zr", "1b", "1/3", "2/3", 0.5545], ["Ni", "1c", "2/3", "1/3", 0.4519], ["Ni", "1c", "2/3", "1/3", 0.9588], ["Ni", "3d", 0.4983, 0.5017, 0.211], ["Ni", "3d", 0.8333, 0.1667, 0.7047], ["Au", "1b", "1/3", "2/3", 0.9109]], "relaxed_in": "r²SCAN", "starting_structure": "a calculated one from the Alexandria database"}, "ground_state": {"method": "r²SCAN", "program": "our DFT code", "energy_above_hull_meV_per_atom": 31, "magnetic_order": "ferromagnetic", "kind_of_order_is_decided_in_this_method": false}, "notes_on_the_results": {"notes": ["By Löwdin's projections in our DFT code, Au's d orbitals hold 9.57 electrons, and dxy + dx²−y² − (dxz + dyz)/2 − dz² is +0.01, with z along the axis of Vzz. These counts move charge from anions to cations, so they compare only between sites with like neighbours, and to about 0.03 electron. A positive imbalance makes Vzz more positive, but uneven p orbitals, which aren't counted, often outweigh it.", "The gradient at Au is less sure than the known error says. Those of linear gold(I) were 11 to 38% too small, and those of square-planar gold(III) up to 1.9 mm/s off, most of all where the measured one is near zero.", "The gradient at Ni1, Ni2, Ni3 and Ni4 is less sure than the known error says. In our repeats of gradients over 0.3 × 10²¹ V/m² that passed our other checks, our DFT code's and VASP's sizes differed by over a quarter at 17 of 48 sites of Ni, against 4% of the sites of most other elements.", "At Zr1, Zr2, Zr3, Ni1, Ni2, Ni3 and Ni4, a coarser mesh of k-points may change the gradient by up to a quarter, or by 0.04 × 10²¹ V/m² where it is small.", "The remaining notes are on the crystal's structure and ground state.", "The magnetic order is undecided, since the lowest states are too close to rank with confidence. DFT often gives a metal weak moments that the real one lacks, so this one's may not be real."]}, "run_times": {"this_property": ["Our DFT code, r²SCAN single point with electric field gradients (12 atoms, 1,352 k-points, spin-polarised): 5.5 min on 16 vCPUs (Intel Xeon).", "Our DFT code, r²SCAN single point with electric field gradients on a coarser k-mesh as a check (12 atoms, 700 k-points, spin-polarised): 6.7 min on 4 vCPUs (Intel Xeon).", "Our DFT code, r²SCAN single point (12 atoms, 700 k-points, spin-polarised): 3.1 min on 16 vCPUs (Intel Xeon).", "Together these used 2.7 vCPU-hours."]}}